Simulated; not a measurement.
{"formula": "Ag2CdGeS4", "space_group": "Pna2_1", "property": "phonon spectrum", "method": {"name": "harmonic phonons by finite displacements in r²SCAN", "program": "The DFT code for the forces and phonopy 4.13 for the interpolation, with our own scripts for the force constants and sums", "known_error": "In our tests of r²SCAN on insulators without moments, the highest optical frequency at Γ, without any longitudinal shift, was typically 1.3% from the measured one (91 crystals) and the entropy at 298 K 1.2% (62), with nine in ten within about 6 and 4%, but one soft polar mode was 30% too low."}, "notes": ["The force constants are from frozen waves at 8 distinct wavevectors, on a superlattice that is at least 13 Å across.", "The LO–TO splitting is from Born charges and ε∞ found by perturbation theory with r²SCAN.", "The optical frequencies at Γ are without the shift of the longitudinal modes.", "The sums over the modes are given whether or not the crystal survives to each temperature, and leave out anharmonicity and thermal expansion.", "An instability between the calculated wavevectors could be missed, as could a weak one to a uniform strain.", "The Debye temperature is that of a Debye spectrum with the same mean frequency, and can lie far from the usual one, which rests on the sound waves.", "The dispersion's lines are in the reciprocal axes of the conventional cell, and run from Γ up to the wave that doubles the primitive cell. A point with * is interpolated, which is least sure for the lowest branches, and can make a real mode imaginary. At ζ = 0 the longitudinal modes have their shift for that direction. Only the lowest and the highest modes are listed, and … stands for the rest.", "Wavevectors q are in the reciprocal axes of the conventional cell.", "The remaining notes are on the crystal's structure and ground state.", "r²SCAN puts Cu's and Ag's filled d levels too high, so such a compound's gap is typically 0.6 to 1.1 eV too narrow, and can close."], "values": {"has_imaginary_modes": false, "highest_frequency_cm-1": 399, "optical_frequencies_at_gamma_cm-1": [27, 28, 29, 31, 31, 34, 34, 36, 36, 37, 38, 39, 43, 44, 46, 48, 52, 54, 58, 59, 62, 64, 67, 70, 71, 71, 74, 75, 76, 77, 89, 93, 95, 118, 120, 122, 130, 134, 135, 137, 137, 146, 150, 150, 155, 188, 194, 200, 206, 211, 211, 211, 215, 215, 220, 227, 227, 231, 233, 233, 234, 247, 249, 250, 250, 252, 254, 260, 263, 271, 274, 276, 276, 283, 289, 289, 296, 355, 355, 355, 357, 363, 365, 369, 371, 372, 375, 375, 377, 379, 380, 383, 398], "highest_longitudinal_frequency_at_gamma_cm-1": 399, "frequencies_at_zone_boundary_cm-1": {"q = (1/2, 0, 0)": [18, 18, 20, 20, 31, 31, 31, 31, 34, 34, 37, 37, 42, 42, 43, 43, 46, 46, 52, 52, 53, 53, 60, 60, 65, 65, 69, 69, 71, 71, 75, 75, 78, 78, 97, 97, 119, 119, 127, 127, 137, 137, 140, 140, 147, 147, 153, 153, 191, 191, 204, 204, 212, 212, 213, 213, 218, 218, 228, 228, 232, 232, 234, 234, 249, 249, 250, 250, 254, 254, 262, 262, 273, 273, 277, 277, 286, 286, 293, 293, 355, 355, 356, 356, 363, 363, 370, 370, 374, 374, 377, 377, 381, 381, 398, 398], "q = (0, 1/2, 0)": [25, 25, 30, 30, 33, 33, 35, 35, 39, 39, 40, 40, 44, 44, 46, 46, 47, 47, 55, 55, 59, 59, 63, 63, 69, 69, 71, 71, 73, 73, 77, 77, 84, 84, 94, 94, 121, 121, 126, 126, 134, 134, 139, 139, 148, 148, 148, 148, 187, 187, 202, 202, 207, 207, 220, 220, 221, 221, 229, 229, 231, 231, 233, 233, 247, 247, 255, 255, 257, 257, 260, 260, 274, 274, 278, 278, 285, 285, 290, 290, 353, 353, 355, 355, 364, 364, 372, 372, 374, 374, 378, 378, 388, 388, 392, 392], "q = (1/2, 1/2, 0)": [26, 26, 27, 27, 33, 33, 35, 35, 36, 36, 39, 39, 44, 44, 45, 45, 50, 50, 53, 53, 60, 60, 64, 64, 70, 70, 71, 71, 75, 75, 76, 76, 86, 86, 89, 89, 122, 122, 124, 124, 136, 136, 137, 137, 148, 148, 148, 148, 187, 187, 202, 202, 207, 207, 220, 220, 222, 222, 229, 229, 231, 231, 232, 232, 248, 248, 254, 254, 258, 258, 259, 259, 276, 276, 277, 277, 285, 285, 290, 290, 353, 353, 355, 355, 365, 365, 371, 371, 376, 376, 378, 378, 387, 387, 393, 393], "q = (0, 1/2, 1/2)": [26, 26, 33, 33, 36, 36, 37, 37, 40, 40, 41, 41, 42, 42, 44, 44, 46, 46, 48, 48, 60, 60, 61, 61, 63, 63, 67, 67, 72, 72, 76, 76, 97, 97, 104, 104, 127, 127, 133, 133, 138, 138, 142, 142, 146, 146, 148, 148, 195, 195, 197, 197, 209, 209, 214, 214, 226, 226, 230, 230, 234, 234, 237, 237, 250, 250, 252, 252, 260, 260, 262, 262, 270, 270, 271, 271, 285, 285, 288, 288, 353, 353, 354, 354, 366, 366, 373, 373, 378, 378, 380, 380, 385, 385, 390, 390], "q = (0, 0, 1/2)": [29, 29, 29, 29, 33, 33, 33, 33, 34, 34, 37, 37, 40, 40, 41, 41, 44, 44, 45, 45, 54, 54, 60, 60, 62, 62, 66, 66, 70, 70, 75, 75, 95, 95, 104, 104, 127, 127, 133, 133, 138, 138, 143, 143, 146, 146, 148, 148, 197, 197, 200, 200, 215, 215, 215, 215, 222, 222, 223, 223, 231, 231, 233, 233, 251, 251, 252, 252, 259, 259, 260, 260, 272, 272, 272, 272, 286, 286, 290, 290, 355, 355, 356, 356, 366, 366, 368, 368, 375, 375, 378, 378, 388, 388, 391, 391], "q = (1/2, 0, 1/2)": [29, 29, 29, 29, 33, 33, 33, 33, 37, 37, 37, 37, 40, 40, 40, 40, 45, 45, 45, 45, 57, 57, 57, 57, 65, 65, 65, 65, 71, 71, 71, 71, 98, 98, 98, 98, 130, 130, 130, 130, 141, 141, 141, 141, 147, 147, 147, 147, 198, 198, 198, 198, 215, 215, 215, 215, 223, 223, 223, 223, 232, 232, 232, 232, 252, 252, 252, 252, 259, 259, 259, 259, 273, 273, 273, 273, 288, 288, 288, 288, 356, 356, 356, 356, 367, 367, 367, 367, 376, 376, 376, 376, 390, 390, 390, 390], "q = (1/2, 1/2, 1/2)": [30, 30, 31, 31, 35, 35, 37, 37, 40, 40, 41, 41, 43, 43, 44, 44, 45, 45, 47, 47, 60, 60, 61, 61, 67, 67, 68, 68, 72, 72, 74, 74, 100, 100, 100, 100, 130, 130, 130, 130, 140, 140, 141, 141, 146, 146, 147, 147, 195, 195, 197, 197, 210, 210, 214, 214, 227, 227, 229, 229, 235, 235, 236, 236, 250, 250, 252, 252, 260, 260, 262, 262, 270, 270, 271, 271, 286, 286, 287, 287, 353, 353, 354, 354, 368, 368, 370, 370, 379, 379, 379, 379, 386, 386, 389, 389]}, "dispersion_cm-1": {"(ζ, 0, 0)": {"ζ = 0": [0, 0, 0, 27, 28, 29, 31, 31, 34, 34, 36, 36, 37, 38, 39, 43, 44, "…", 377, 380, 382, 398, 398], "ζ = 1/4*": [10, 10, 24, 25, 26, 30, 31, 31, 32, 34, 34, 36, 38, 40, 41, "…", 377, 380, 381, 398, 398], "ζ = 1/2": [18, 18, 20, 20, 31, 31, 31, 31, 34, 34, 37, 37, 42, 42, 43, 43, 46, 46, 52, 52, 53, 53, 60, 60, 65, 65, 69, 69, 71, 71, "…", 370, 370, 374, 374, 377, 377, 381, 381, 398, 398]}, "(0, ζ, 0)": {"ζ = 0": [0, 0, 0, 27, 28, 29, 31, 31, 34, 34, 36, 36, 37, 38, 39, 43, 44, "…", 379, 380, 383, 388, 398], "ζ = 1/4*": [16, 18, 27, 29, 32, 33, 34, 35, 37, 39, 39, 39, 40, 42, 42, "…", 379, 383, 386, 389, 396], "ζ = 1/2": [25, 25, 30, 30, 33, 33, 35, 35, 39, 39, 40, 40, 44, 44, 46, 46, 47, 47, 55, 55, 59, 59, 63, 63, 69, 69, 71, 71, 73, 73, "…", 372, 372, 374, 374, 378, 378, 388, 388, 392, 392]}, "(0, 0, ζ)": {"ζ = 0": [0, 0, 0, 27, 28, 29, 31, 31, 34, 34, 36, 36, 37, 38, 39, 43, 44, "…", 379, 380, 383, 398, 399], "ζ = 1/4*": [19, 20, 28, 29, 30, 31, 33, 33, 33, 34, 37, 38, 39, 41, 41, "…", 378, 384, 386, 393, 396], "ζ = 1/2": [29, 29, 29, 29, 33, 33, 33, 33, 34, 34, 37, 37, 40, 40, 41, 41, 44, 44, 45, 45, 54, 54, 60, 60, 62, 62, 66, 66, 70, 70, "…", 368, 368, 375, 375, 378, 378, 388, 388, 391, 391]}}, "density_of_states": {"bin_width_cm-1": 20, "percent_of_modes": [0, 12, 11, 10, 3, 1, 7, 6, 0, 3, 6, 8, 6, 6, 4, 0, 0, 4, 8, 4]}, "mean_frequency_cm-1": 180, "mean_frequency_by_element_cm-1": {"Ag": 67, "Cd": 95, "Ge": 206, "S": 252}, "debye_temperature_of_the_mean_frequency_K": 345, "widest_gap_cm-1": 56, "branch_groups": [{"branches": 36, "range_cm-1": [0, 104], "kinetic_energy_percent": {"Ag": 57, "Cd": 26, "S": 11}}, {"branches": 12, "range_cm-1": [118, 155], "kinetic_energy_percent": {"Ge": 44, "S": 29, "Ag": 17, "Cd": 11}}, {"branches": 16, "range_cm-1": [186, 237], "kinetic_energy_percent": {"S": 88}}, {"branches": 16, "range_cm-1": [245, 296], "kinetic_energy_percent": {"S": 89}}, {"branches": 16, "range_cm-1": [352, 399], "kinetic_energy_percent": {"S": 77, "Ge": 23}}], "zero_point_energy_meV_per_atom": 33.5, "vibrational_free_energy_meV_per_atom": {"50 K": 32, "100 K": 26, "200 K": 3, "298 K": -31, "600 K": -175, "1000 K": -426}, "vibrational_entropy_J_per_K_mol_atoms": {"50 K": 7.4, "100 K": 15.6, "200 K": 28.2, "298 K": 37.0, "600 K": 53.6, "1000 K": 66.2}, "isochoric_heat_capacity_J_per_K_mol_atoms": {"50 K": 9.0, "100 K": 15.0, "200 K": 20.9, "298 K": 22.9, "600 K": 24.4, "1000 K": 24.7}, "isochoric_specific_heat_at_298_K_J_per_g_K": 0.347, "mean_on_site_force_constant_N_per_m": {"Ag": 43, "Cd": 90, "Ge": 245, "S": 136}, "rms_displacement_along_one_axis_at_298_K_Å": {"Ag": 0.187, "Cd": 0.143, "Ge": 0.106, "S": 0.13}, "rms_displacement_along_one_axis_at_0_K_Å": {"Ag": 0.057, "Cd": 0.048, "Ge": 0.042, "S": 0.055}, "rms_displacement_by_axis_at_298_K_Å": {"Ag": {"a": 0.195, "b": 0.192, "c": 0.175}, "Cd": {"a": 0.14, "b": 0.145, "c": 0.143}, "Ge": {"a": 0.106, "b": 0.108, "c": 0.105}, "S": {"a": 0.135, "b": 0.128, "c": 0.126}}}, "structure": {"cell": {"a": 13.821, "b": 8.041, "c": 6.639}, "sites": [["Ag", "4a", 0.0758, 0.2413, 0], ["Ag", "4a", 0.1604, 0.9995, 0.482], ["Cd", "4a", 0.1583, 0.4877, 0.4908], ["Ge", "4a", 0.0902, 0.7424, 0.9971], ["S", "4a", 0.0606, 0.2417, 0.615], ["S", "4a", 0.092, 0.7455, 0.6621], ["S", "4a", 0.164, 0.5132, 0.1074], ["S", "4a", 0.1648, 0.973, 0.1041]], "relaxed_in": "r²SCAN", "starting_structure": "a calculated one from the Materials Project"}, "ground_state": {"method": "r²SCAN", "program": "dft", "energy_above_hull_meV_per_atom": 0, "magnetic_order": "none"}, "notes_on_the_results": {"notes": ["The zone's boundary is listed only where a wave doubles the cell. The softest mode there has 49% of its kinetic energy on Ag, 21% on S, 18% on Cd and 12% on Ge. Ag moves furthest."]}, "run_times": {"this_property": ["r²SCAN single point (32 atoms, 32 k-points): 93 s on 4 vCPUs (AMD EPYC).", "r²SCAN single point, 216 runs: from 17 s (32 atoms, 32 k-points) to 3.5 min (64 atoms, 16 k-points) on 16 vCPUs, summing to 4.0 h.", "r²SCAN DFPT permittivity and Born charges with their ground state (32 atoms, 36 k-points, further k-points of its own for the field's response): 3.4 min on 16 vCPUs (AMD EPYC).", "phonopy, phonon spectrum and thermal properties from given force constants (32 atoms): 5 s on 4 vCPUs (AMD EPYC).", "phonopy, phonon density of states from given force constants (32 atoms): 2 s on 4 vCPUs (AMD EPYC).", "phonopy, phonon dispersion from given force constants (32 atoms): 2 s on 4 vCPUs (AMD EPYC).", "Together these used 66 vCPU-hours."]}}